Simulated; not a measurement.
{"step": "cyclo[C(CH2CH3)(O)CHCHCHCHCH]* → CH3CH2C(O)CHCHCHCHCH*", "face": "Mo(110)", "about": "Part of a network of reactions for the thermal atomic layer deposition of Mo on itself. The slab was cut from the crystal at rev-vdW-DF2's lattice (a = 3.149 Å), and is 6.7 Å thick, with its lowest 50% of atoms held. In rev-vdW-DF2's tests of this slab with Cl, CO and an adatom, a finer k-mesh than the energies' moved an energy of adsorption by up to 0.03 eV (1.5%), a wider cell (where the site was the same) by 0.02 eV (0.8%), and more held layers by 0.02 eV (0.9%), where the percentages are of those energies' mean size. ", "method": "Plane-wave PAW DFT in our DFT code. rev-vdW-DF2 made the structures and vibrations, from starts that learned potentials proposed, and r²SCAN+rVV10, optB88-vdW and RPBE are single points on those structures. optB88-vdW is close kin to rev-vdW-DF2, so their agreement shows little, and RPBE has no dispersion, so it binds large fragments too weakly. A star marks what is adsorbed. Each fragment is alone in its cell on a clean face, where a film that grows is crowded and rough. Energies are electronic, with no zero-point energy unless they say so. The slab is Mo64, with its lowest 32 atoms held, in a cell of 1.12 nm² by 25 Å, with a dipole correction. Its k-mesh is 2×2 shifted for structures and 3×3 for energies, which are extrapolated from a Gaussian smearing of 0.2 eV. Each energy had a search for lower electronic states. rev-vdW-DF2's also tested for a magnet, and the other methods have spin only where it found one. Wavenumbers are with the slab held still, so by the reduced mass the stretch of a bond to one of its atoms is too low, by up to about half where that atom is much the lighter. Reactants and products are each at their lowest found, and apart, from runs that aren't among those timed here. Atoms count as bonded within 1.22 times the sum of their covalent radii plus 0.1 Å, and hollows of different stacking aren't told apart.", "search": "The learned potential PET-MAD began 18 scans and 40 guesses with the bonds half made, and refined the lowest, which it also tried at 24 other places. Another learned potential climbed from 32 copies of the lowest tops. DFT tried 4 of the lowest paths, and a lower one may exist. Moves between sites and conformers are taken to be faster than the step. One calculator jumped between all these structures, which is the likely cause of any warning on its trajectory's energy.", "known_errors": ["Against 15 barriers of small molecules on Ru, Rh, Ir and NiAl, derived from measurements (three are those of functionals that match molecular beams, one of them RPBE), the mean absolute error was 0.41 eV (46% of the mean size) in rev-vdW-DF2, 0.50 (55%) in r²SCAN+rVV10, 0.35 (39%) in optB88-vdW and 0.16 (18%) in RPBE. On average rev-vdW-DF2 put the 7 from the gas 0.56 eV (77%) too low, the 5 splittings on the surface 0.29 eV (31%) too low and the 3 recombinations 0.28 eV (22%) too high. In rev-vdW-DF2, 29 differences between them of over 0.2 eV (0.87 on average) were 58% off, and 86% had the right sign. So rev-vdW-DF2 missed our pass mark (0.2 eV and 25%, with differences under 50% off and 85% right in sign). RPBE met it. Trends between faces are barely tested. No measured case had a halogen, a precursor or a large ligand, or was on Mo or a silicide.", "A random 162 steps were searched again on PET-MAD alone, about three times as hard and from another seed. In rev-vdW-DF2 its top was over 0.1 eV lower (about 14% of a typical barrier) in 24, and that much higher in 11. Only 10 of the lower ones were converged saddles that lead to the products, and those were at most 0.5 eV lower.", "As a test of the program alone, VASP made r²SCAN+rVV10 single points on the same structures for 1099 steps of smaller fragments without spin. Its barriers differed from our DFT code's by a mean 0.004 eV (0.6% of their mean size), and by at most 0.03."], "outcome": "The top is a saddle that was converged on DFT's forces, with a negative curvature along its mode. DFT relaxations from its two sides gave the structures before and after it. Those could stop at 0.05 eV/Å, so either may be a shelf and no true minimum.", "top_above_the_reactants_eV": {"rev-vdW-DF2": 0.44, "r²SCAN+rVV10": 0.43, "optB88-vdW": 0.5, "RPBE": 0.51, "range": "0.08 eV, 17% of their mean size (0.07 eV without RPBE)"}, "reaction_energy_eV": {"rev-vdW-DF2": -0.47, "r²SCAN+rVV10": -0.56, "optB88-vdW": -0.41, "RPBE": -0.46, "range": "0.15 eV, 32% of their mean size (0.15 eV without RPBE)", "signs": "agree"}, "rates": {"about": "By transition-state theory, at kT/h over the highest in free energy of the top and the two sides, with no tunnelling, diffusion or count of equivalent paths. Where two fragments meet, a constant is per site, and is to be multiplied by both coverages. The adsorbate's atoms vibrate harmonically on a rigid slab, with imaginary modes and those under 50 cm⁻¹ raised to that, which understates the entropy of what is loosely bound.", "°C": [200, 300, 400], "forward": {"rev-vdW-DF2_zero_point_change_to_the_top_eV": -0.07, "rev-vdW-DF2_prefactor_over_the_top_at_300_°C_per_s": "7.2e+12", "log10_rate_constant_per_s": {"rev-vdW-DF2": [8.8, 9.6, 10.1], "r²SCAN+rVV10": [9.0, 9.7, 10.2], "optB88-vdW": [8.2, 9.1, 9.7], "RPBE": [8.1, 9.0, 9.6], "range": [0.9, 0.7, 0.6], "range_without_RPBE": [0.8, 0.6, 0.5]}}, "backward": {"rev-vdW-DF2_zero_point_change_to_the_top_eV": 0.04, "rev-vdW-DF2_prefactor_over_the_top_at_300_°C_per_s": "4.7e+12", "log10_rate_constant_per_s": {"rev-vdW-DF2": [2.5, 4.3, 5.5], "r²SCAN+rVV10": [1.7, 3.6, 5.0], "optB88-vdW": [2.6, 4.3, 5.6], "RPBE": [1.9, 3.8, 5.2], "range": [0.9, 0.7, 0.6], "range_without_RPBE": [0.9, 0.7, 0.6]}}}, "in_rev-vdW-DF2": {"apart": {"cyclo[C(CH2CH3)(O)CHCHCHCHCH]*": "O to 2 Mo; C to 2 Mo (×3); C to 1 Mo (×2)", "CH3CH2C(O)CHCHCHCHCH*": "C to 3 Mo (×2); C to 1 Mo (×3); H to 1 Mo (×2); C to 2 Mo; O to 2 Mo"}, "along_the_path": {"before": {"eV_against_the_top_on_the_structures_mesh": -0.39, "parting_C8–C10_Å": 1.55, "bonded": "C to 1 Mo (×3); O to 3 Mo; C to 3 Mo; C to 2 Mo (×2)"}, "top": {"eV_against_the_top_on_the_structures_mesh": 0.0, "parting_C8–C10_Å": 2.02, "bonded": "C to 1 Mo (×3); O to 2 Mo; C to 3 Mo; H to 1 Mo (×2); C to 2 Mo (×2)"}, "after": {"eV_against_the_top_on_the_structures_mesh": -0.22, "parting_C8–C10_Å": 2.6, "bonded": "C to 1 Mo (×3); O to 2 Mo; C to 3 Mo; H to 1 Mo (×2); C to 2 Mo (×2)"}}, "at_the_top": {"bonds_to_the_slab_Å": {"C8–Mo(s)": [2.28], "O9–Mo(s)": [2.15, 2.22], "C10–Mo(s)": [2.22, 2.31, 2.34], "H11–Mo(s)": [2.12], "C12–Mo(s)": [2.2], "C14–Mo(s)": [2.63, 2.64], "C16–Mo(s)": [2.31], "C18–Mo(s)": [2.35, 2.36], "H19–Mo(s)": [2.15]}, "own_bonds_Å": {"C1–C5": 1.53, "C5–C8": 1.52, "C8–O9": 1.39, "C10–C12": 1.46, "C12–C14": 1.44, "C14–C16": 1.43, "C8–C18": 1.5, "C16–C18": 1.48}, "bader_charge_e": -1.76, "bader_charges_e": {"C1": 0.03, "C5": 0.08, "C8": 0.45, "O9": -1.12, "C10": -0.53, "C12": -0.18, "C14": -0.14, "C16": -0.19, "C18": -0.32}, "work_function_eV": {"clean": 4.84, "with_it": 3.87}, "d_band_centre_of_the_bonded_atoms_when_clean_eV": -0.21, "largest_move_of_a_slab_atom_Å": 0.13, "wavenumbers_cm-1": "261i 67 100 115 155 186 205 237 260 285 330 376 419 460 467 523 528 561 594 667 696 740 771 795 821 877 884 929 953 969 1023 1038 1073 1111 1119 1140 1164 1214 1267 1295 1315 1349 1359 1394 1416 1444 1453 2557 2589 2944 2949 3000 3015 3026 3043 3050 3061", "structure_Å": "C1 0.00 0.00 4.53; H2 -0.31 -0.06 5.58; H3 1.04 0.37 4.50; H4 -0.01 -1.01 4.11; C5 -0.94 0.93 3.76; H6 -1.98 0.55 3.81; H7 -0.93 1.94 4.19; C8 -0.53 1.00 2.30; O9 -0.71 -0.20 1.63; C10 -1.96 2.27 1.65; H11 -2.90 1.78 2.07; C12 -1.66 3.55 2.28; H13 -2.42 4.07 2.87; C14 -0.29 4.00 2.37; H15 -0.14 4.99 2.83; C16 0.86 3.16 2.27; H17 1.77 3.47 2.80; C18 0.72 1.74 1.89; H19 1.64 1.11 2.10; Mo(s) -0.71 1.37 0.06; Mo(s) 0.31 -1.23 0.04; Mo(s) -3.47 1.49 0.05; Mo(s) -1.65 3.98 0.12; Mo(s) 1.07 3.96 0.11; Mo(s) 2.07 1.33 0.00"}}, "run_times": ["a search for a fragment's poses with the learned potential PET-MAD (83 atoms): 563 s on 16 vCPUs (AMD EPYC).", "a search for a step's saddles with the learned potential PET-MAD (83 atoms): 458 s on 16 vCPUs (AMD EPYC).", "rev-vdW-DF2 search for a saddle and its ends in our DFT code, with the learned potential PET-MAD choosing the steps, 2 runs (83 atoms): 423 to 1,290 s each on 16 vCPUs (AMD EPYC).", "rev-vdW-DF2 relaxation of a slab in our DFT code (64 atoms): 29 s on 16 vCPUs (AMD EPYC).", "rev-vdW-DF2 single point on a slab in our DFT code, with a search for lower electronic states, 3 runs (64 to 83 atoms): 20 to 382 s each on 16 vCPUs (AMD EPYC).", "r²SCAN+rVV10 single point on a slab in our DFT code, with a search for lower electronic states, 2 runs (64 to 83 atoms): 166 to 250 s each on 16 vCPUs (AMD EPYC).", "optB88-vdW single point on a slab in our DFT code, with a search for lower electronic states, 2 runs (64 to 83 atoms): 41 to 61 s each on 16 vCPUs (AMD EPYC).", "RPBE single point on a slab in our DFT code, with a search for lower electronic states, 2 runs (64 to 83 atoms): 45 to 61 s each on 16 vCPUs (AMD EPYC).", "searches for saddles and their ends with a learned potential, and not DFT (83 atoms): 7 s on one shared H100.", "rev-vdW-DF2 force constants of an adsorbate by finite differences in our DFT code, 4 runs (83 atoms): 546 to 758 s each on 16 vCPUs (AMD EPYC)."]}